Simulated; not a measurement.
{"formula": "SrCaRu2O8", "space_group": "P-3m1", "property": "Bader charges", "method": {"name": "r²SCAN, with Bader's analysis of the density", "program": "our DFT code", "known_error": "In our tests on over 100 crystals, our DFT code's and VASP's mean charges of an element differed by 0.01 e in the median, and by about 0.3 e at most, in perchlorates, where our DFT code's match a calculation with all the electrons."}, "notes": ["Sites are numbered by element in the order of the structure's list, and are given only where an element's atoms differ by 0.05 e or more.", "A Bader charge is not an oxidation state: in a salt it's usually smaller, and in an alloy it also counts how the atoms share the space.", "Our own script averages the atoms' charges, and gives any maximum of the density on a bond between two like atoms of a non-metal or metalloid to those atoms.", "The remaining notes are on the crystal's structure and ground state.", "r²SCAN can choose the wrong magnetic order, or give one to a crystal that really has none."], "caution": "The crystal's structure or ground state is in some doubt; see the notes after the results.", "values": {"mean_charges_e": {"Sr": 1.7, "Ca": 1.66, "Ru": 2.13, "O": -0.95}, "charges_of_unlike_sites_e": {"O1": -0.83, "O2": -0.99}, "mean_basin_volumes_Å3": {"Sr": 17.8, "Ca": 12.5, "Ru": 12.7, "O": 17.9}}, "structure": {"cell": {"a": 5.808, "c": 7.255}, "sites": [["Sr", "1a", 0, 0, 0], ["Ca", "1b", 0, 0, 0.5], ["Ru", "2d", "1/3", "2/3", 0.2065], ["O", "2d", "1/3", "2/3", 0.9658], ["O", "6i", 0.1643, 0.8357, 0.2762]], "relaxed_in": "r²SCAN", "starting_structure": "a calculated one from the Alexandria database"}, "ground_state": {"method": "r²SCAN", "program": "our DFT code", "energy_above_hull_meV_per_atom": 104, "magnetic_order": "antiferromagnetic"}, "notes_on_the_results": {"notes": ["The basins leave out 6% of the cell, where the density is under 0.001 electrons per bohr³.", "The remaining notes are on the crystal's structure and ground state.", "Without a U, the gap in r²SCAN of a compound with moments on an open d shell can be several times too narrow.", "The ground state leaves out spin–orbit coupling, which is strong on Ru, and can change or remove the moments, and with them the order and any gap."]}, "run_times": {"this_property": ["Our DFT code, r²SCAN single point with Bader charges (24 atoms, 120 k-points, spin-polarised): 54 s on 16 vCPUs (AMD EPYC)."]}}